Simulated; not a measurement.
{"formula": "CuIn5S8", "space_group": "F-43m", "property": "electronic permittivity and Born charges", "method": {"name": "HSE06 perturbation theory, with the ions held, on the structure from r²SCAN", "program": "dft", "known_error": "In our tests of HSE06 on 19 crystals without moments, the electronic permittivity was typically 2% from the measured one, and at worst 35% too low."}, "notes": ["The indices and the reflectance, at normal incidence, hold well below the gap and above the vibrations, and the polarisability is by Clausius and Mossotti's relation.", "Tensors have x along a and y in the plane of a and b, and a Born tensor is that of the atom at its site's listed position, with a row for each direction of the field. An element's sites are numbered in the structure's order.", "The structure's stability wasn't tested in HSE06.", "The remaining notes are on the crystal's structure and ground state.", "r²SCAN puts Cu's and Ag's filled d levels too high, so such a compound's gap is typically 0.6 to 1.1 eV too narrow, and can close."], "caution": "Some of these results are doubtful; see the notes after them.", "structure": {"cell": {"a": 10.729}, "sites": [["Cu", "4a", 0, 0, 0], ["In", "4c", 0.25, 0.25, 0.25], ["In", "16e", 0.6313, 0.6313, 0.6313], ["S", "16e", 0.3839, 0.3839, 0.3839], ["S", "16e", 0.8732, 0.8732, 0.8732]], "relaxed_in": "r²SCAN", "starting_structure": "a calculated one from the Materials Project"}, "values": {"electronic_permittivity": 6.74, "refractive_index": 2.6, "principal_refractive_indices": [2.596, 2.596, 2.596], "birefringence": 0.0, "reflectance_below_the_gap": 0.197, "electronic_polarisability_Å3_per_formula_unit": 48.4, "electronic_permittivity_tensor": [[6.74, 0, 0], [0, 6.74, 0], [0, 0, 6.74]], "born_charges_e": [{"site": "Cu", "mean": 0.87}, {"site": "In1", "mean": 3.41}, {"site": "In2", "mean": 3.5, "tensor": [[3.5, 0.32, 0.32], [0.32, 3.5, 0.32], [0.32, 0.32, 3.5]]}, {"site": "S1", "mean": -2.48, "tensor": [[-2.48, -0.4, -0.4], [-0.4, -2.48, -0.4], [-0.4, -0.4, -2.48]]}, {"site": "S2", "mean": -2.09, "tensor": [[-2.09, -0.05, -0.05], [-0.05, -2.09, -0.05], [-0.05, -0.05, -2.09]]}]}, "ground_state": {"method": "r²SCAN", "program": "dft", "energy_above_hull_meV_per_atom": 0, "magnetic_order": "none"}, "notes_on_the_results": {"notes": ["The DFT code puts the error of ε∞ from its k-points at 0.11, or 1.6% of its mean, which is within the 5% that we allow.", "Where the gap without exact exchange is narrow or closed, as it is here, HSE06's electronic permittivity can be far off.", "The remaining notes are on the crystal's structure and ground state.", "Learned potentials relaxed some other structures of this formula and put them higher, and DFT didn't calculate them, so one may still be lower."]}, "run_times": {"this_property": ["HSE06 single point (14 atoms, 3×3×3 k-mesh): 15 s on 16 vCPUs (AMD EPYC).", "HSE06 DFPT permittivity and Born charges with their ground state (14 atoms, 3×3×3 k-mesh, 6×6×6 k-mesh for the field's response in a reduced basis, 2×2×2 k-mesh for the exact exchange in that response): 7.0 min on 32 vCPUs (AMD EPYC).", "Together these used 3.8 vCPU-hours."]}}